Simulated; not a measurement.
{"formula": "La2Fe12P7", "space_group": "Pm", "property": "relaxed structure and formation energy", "method": {"name": "r²SCAN", "program": "dft", "known_error": "On magnetic metals in our tests, it missed measured formation enthalpies by 0.08 eV per atom and volumes by 2% on average. Its competing phases and elements may have used any of our builds. Put on one zero, their energies agreed within 0.13 meV per atom in nine of ten, but about one magnetic run in fifty ended in another state."}, "notes": ["A learned potential took the relaxation's first steps, and DFT finished it. No distortion of lower symmetry was looked for, except any that an order of spins or orbitals brings, so the crystal may be unstable against one.", "The hull is built from a list of measured and predicted phases of these elements, in the same method. Most of those were relaxed by a learned potential and then loosely by DFT, which in a few left the potential's cell as it was.", "In our tests the cohesive energies of 22 transition metals missed by 0.4 eV per atom on average, and a compound carries its elements' errors in proportion.", "The states at the Fermi level are averaged over about 0.1 eV.", "A label such as La1 counts that element's sites, in the structure's order.", "r²SCAN puts the magnetic metals Cr, Fe and Co too low in energy beside many of their compounds, so one that has been made can seem unstable, most of all where that element is among its competing phases. In our tests, the formation energies of CoSb, Co₂P, Zr₂Co, HfCo₂, FeGe, FeSi and Cr₃Si lay about 0.1 to 0.2 eV per atom above measured ones, but those of Pt's alloys with Cr or Fe (CrPt₃, FePt, FePt₃ and Fe₃Pt) lay about as far below.", "r²SCAN can give a metal moments that are too large, or that the real one lacks, and can choose the wrong order."], "caution": "Some of these results are doubtful; see the notes after them.", "structure": {"cell": {"a": 9.376, "b": 3.663, "c": 9.564, "beta": 119.26}, "sites": [["La", "1a", 0, 0, 0], ["La", "1b", 0.3311, 0.5, 0.6591], ["Fe", "1a", 0.0884, 0, 0.3731], ["Fe", "1a", 0.2852, 0, 0.8959], ["Fe", "1a", 0.3998, 0, 0.2158], ["Fe", "1a", 0.6202, 0, 0.703], ["Fe", "1a", 0.7697, 0, 0.172], ["Fe", "1a", 0.8194, 0, 0.6065], ["Fe", "1b", 0.0562, 0.5, 0.7612], ["Fe", "1b", 0.2352, 0.5, 0.2847], ["Fe", "1b", 0.5615, 0.5, 0.1395], ["Fe", "1b", 0.5835, 0.5, 0.4682], ["Fe", "1b", 0.708, 0.5, 0.9426], ["Fe", "1b", 0.8863, 0.5, 0.4253], ["P", "1a", 0.0689, 0, 0.6149], ["P", "1a", 0.3804, 0, 0.4457], ["P", "1a", 0.5528, 0, 0.9227], ["P", "1a", 0.6734, 0, 0.3416], ["P", "1b", 0.2693, 0.5, 0.0414], ["P", "1b", 0.7922, 0.5, 0.7446], ["P", "1b", 0.9382, 0.5, 0.2092]], "relaxed_in": "r²SCAN", "before_relaxation": {"source": "a calculated one from the Alexandria database", "space_group": "P-6", "cell": {"a": 9.087, "c": 3.706}, "sites": [["La", "1a", 0, 0, 0], ["La", "1d", "1/3", "2/3", 0.5], ["Fe", "3j", 0.0903, 0.3892, 0], ["Fe", "3j", 0.3955, 0.2129, 0], ["Fe", "3k", 0.0486, 0.7638, 0.5], ["Fe", "3k", 0.5516, 0.1216, 0.5], ["P", "1e", "2/3", "1/3", 0], ["P", "3j", 0.0716, 0.6347, 0], ["P", "3k", 0.2733, 0.0441, 0.5]]}}, "values": {"formation_energy_eV_per_atom": -0.497, "energy_above_hull_meV_per_atom": 91, "cohesive_energy_eV_per_atom": 4.67, "band_gap_eV": 0.0, "states_at_fermi_level_per_eV_per_atom": 0.47, "unenhanced_sommerfeld_coefficient_mJ_per_K2_per_mol_of_atoms": 1.12, "density_g_per_cm3": 6.75, "volume_Å3_per_atom": 13.65, "magnetic_order": "ferrimagnetic", "kind_of_order_is_decided_in_this_method": true, "net_moment_μB_per_formula_unit": 0.02, "dimensions_of_bonding": 3, "is_polar": true, "nearest_neighbours_Å": {"Fe–P": 2.21, "La–P": 2.91}, "neighbours": {"La1": "6 P (2 at 2.91, 2 at 2.97 and 2 at 2.98 Å), 12 Fe at 3.11 to 3.30 Å and 2 La at 3.66 Å [LaP₆ trigonal prism; 1 more P at 3.89 Å]", "La2": "6 P (2 at 2.93, 2 at 2.94 and 2 at 2.98 Å), 9 Fe at 3.10 to 3.24 Å and 2 La at 3.66 Å [LaP₆ trigonal prism; 3 more P at 3.97 to 4.07 Å]", "Fe1 and Fe4": "4 P at 2.34 to 2.47 Å, 5 Fe at 2.45 to 2.85 Å and 3 La at 3.12 to 3.30 Å [FeP₄ tetrahedron, angles 101 to 114°]", "Fe2": "4 P (2 at 2.35, 1 at 2.39 and 1 at 2.45 Å), 3 Fe (2 at 2.63 and 1 at 2.70 Å) and 3 La (2 at 3.10 and 1 at 3.28 Å) [FeP₄ tetrahedron, angles 103 to 113°; 2 more Fe at 3.10 Å]", "Fe3 and Fe6": "4 P at 2.21 to 2.37 Å, 7 Fe at 2.45 to 2.84 Å and 1 La at 3.28 to 3.29 Å [FeP₄ tetrahedron, angles 95 to 118°]", "Fe5": "4 P (1 at 2.21, 1 at 2.25 and 2 at 2.33 Å), 7 Fe at 2.58 to 2.80 Å and 1 La at 3.29 Å [FeP₄ tetrahedron, angles 104 to 112°]", "Fe7": "4 P (2 at 2.34, 1 at 2.40 and 1 at 2.44 Å), 5 Fe (2 at 2.63, 2 at 2.69 and 1 at 2.80 Å) and 3 La at 3.17 Å [FeP₄ tetrahedron, angles 103 to 114°]", "Fe8": "4 P (2 at 2.35, 1 at 2.50 and 1 at 2.51 Å), 5 Fe (2 at 2.67, 2 at 2.68 and 1 at 2.85 Å) and 3 La (2 at 3.12 and 1 at 3.24 Å) [FeP₄ tetrahedron, angles 102 to 113°]", "Fe9": "5 P (1 at 2.42, 2 at 2.49 and 2 at 2.74 Å) and 9 Fe at 2.58 to 3.10 Å [1 more P at 3.26 Å]", "Fe10": "5 P (1 at 2.40, 2 at 2.56 and 2 at 2.57 Å) and 9 Fe at 2.67 to 3.06 Å", "Fe11": "4 P (2 at 2.29, 1 at 2.38 and 1 at 2.40 Å), 5 Fe (2 at 2.69, 2 at 2.73 and 1 at 2.82 Å) and 3 La (2 at 3.11 and 1 at 3.24 Å) [FeP₄ tetrahedron]", "Fe12": "5 P (1 at 2.34, 2 at 2.53 and 2 at 2.56 Å) and 9 Fe at 2.80 to 3.06 Å", "P1 and P2": "7 Fe at 2.29 to 2.57 Å and 2 La at 2.93 to 2.94 Å", "P3": "7 Fe at 2.25 to 2.74 Å and 2 La at 2.98 Å", "P4": "9 Fe at 2.21 to 2.56 Å", "P5 and P7": "7 Fe at 2.33 to 2.51 Å and 2 La at 2.97 to 2.98 Å", "P6": "7 Fe (4 at 2.34, 1 at 2.38 and 2 at 2.40 Å) and 2 La at 2.91 Å"}, "lowest_mixture_of_other_formulas": [{"formula": "Fe3P", "space_group": "I-4", "share_of_atoms": 0.667, "formation_energy_eV_per_atom": -0.264, "structure_is_from": "the Materials Project"}, {"formula": "LaP", "space_group": "Fm-3m", "share_of_atoms": 0.191, "formation_energy_eV_per_atom": -1.823, "structure_is_from": "the Materials Project"}, {"formula": "FeP", "space_group": "Pnma", "share_of_atoms": 0.143, "formation_energy_eV_per_atom": -0.45, "structure_is_from": "the Materials Project"}], "energy_above_that_mixture_meV_per_atom": 91}, "notes_on_the_results": {"notes": ["The crystal's relaxation began in space group P-6 with 21 atoms in the primitive cell, and didn't keep that symmetry.", "Through its 6 P, each La shares faces with 2 La, edges with 12 Fe, and corners with 18 Fe. Through its 4 to 5 P, each Fe shares edges with 1 to 3 La and 5 to 11 Fe, and corners with 2 to 4 La and 12 to 14 Fe (Fe–P–Fe 101 to 149°).", "The formation energy is relative to double hcp La, ferromagnetic bcc Fe and black P (measured enthalpies usually start from red P or else from white P, which lies higher).", "Another structure of this formula, one built by analogy with a form of Pr₂Fe₁₂P₇, in space group P-6, lies 8 meV per atom above the crystal.", "A non-collinear magnetic order, of which none was calculated, is likely to be lower."]}, "run_times": {"relaxation_and_ground_state": ["The learned potential PET-OMat, first guess at the structure, which DFT may not use (21 atoms): 9 s on 4 vCPUs (AMD EPYC).", "r²SCAN single point (21 atoms, 63 k-points, spin-polarised): 74 s on 4 vCPUs (Intel Xeon).", "r²SCAN single point, 114 runs: from 8 s (21 atoms, 275 k-points, light settings) to 2.8 min (21 atoms, 378 k-points, spin-polarised) on 16 vCPUs, summing to 88 min.", "r²SCAN relaxation, 12 runs (spin-polarised): from 43 s (21 atoms, 160 k-points, 9 steps) to 4.5 min (21 atoms, 160 k-points, 17 steps) on 16 vCPUs, summing to 26 min.", "r²SCAN single point with band energies (21 atoms, 378 k-points, bands at 228 k-points, spin-polarised): 2.5 min on 16 vCPUs (AMD EPYC).", "Together these used 31 vCPU-hours."]}}